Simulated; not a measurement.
{"formula": "ZrSnF6", "space_group": "P2/c", "property": "electric field gradients and quadrupole couplings", "method": {"name": "r²SCAN+rVV10", "program": "dft", "known_error": "In our tests on 74 crystals, 83 quadrupole couplings of various elements lay typically 10% from the measured ones, and within 25% four times in five, though small ones can be far off."}, "notes": ["The gradients are for atoms at rest. Vzz is the tensor's principal value of largest size. A coupling is the size of eQVzz/h, for the isotope's tabulated quadrupole moment Q (Stone, IAEA, INDC(NDS)-0833, 2021). A site's number counts its element's sites in the structure's order.", "Spin–orbit coupling is left out, which can move the gradients at and beside Sn. In our tests it moved some heavy elements' by next to nothing, and Bi's in Bi₂Se₃ by over half.", "The remaining notes are on the crystal's structure and ground state.", "The gap of a halide in r²SCAN+rVV10 is typically 25 to 35% too narrow, by our tests."], "caution": "The crystal's structure or ground state is in some doubt; see the notes after the results.", "values": {"sites": {"Zr": {"Vzz_1e21_V_per_m2": -5.36, "asymmetry": 0.11, "Vzz_axis": "at 46° to its shortest bond (to F)", "isotope": "91Zr", "quadrupole_coupling_size_MHz": 22.8, "highest_NQR_line_MHz": 6.82}, "Sn": {"Vzz_1e21_V_per_m2": -11.7, "asymmetry": 0.27}, "F1": {"Vzz_1e21_V_per_m2": 6.05, "asymmetry": 0.74}, "F2": {"Vzz_1e21_V_per_m2": 7.59, "asymmetry": 0.4}, "F3": {"Vzz_1e21_V_per_m2": 9.91, "asymmetry": 0.17}}}, "structure": {"cell": {"a": 6.614, "b": 5.127, "c": 7.319, "beta": 120.01}, "sites": [["Zr", "2e", 0, 0.0201, 0.25], ["Sn", "2f", 0.5, 0.5294, 0.25], ["F", "4g", 0.1074, 0.1955, 0.0262], ["F", "4g", 0.2351, 0.3075, 0.4157], ["F", "4g", 0.3083, 0.1689, 0.8099]], "relaxed_in": "r²SCAN+rVV10", "starting_structure": "a measured one from the Crystallography Open Database"}, "ground_state": {"method": "r²SCAN+rVV10", "program": "dft", "energy_above_hull_meV_per_atom": 0, "magnetic_order": "none"}, "notes_on_the_results": {"notes": ["The remaining notes are on the crystal's structure and ground state.", "Only estimates put some other structures of this formula higher, so one may still be lower. They rest partly on a stored DFT result in the DFT code's r²SCAN, shifted by a fit to the scale of the DFT code's r²SCAN+rVV10, and partly on a structure that a learned potential relaxed, and DFT didn't."]}, "run_times": {"this_property": ["r²SCAN+rVV10 single point with electric field gradients (16 atoms, 180 k-points): 6 s on 16 vCPUs (AMD EPYC)."]}}